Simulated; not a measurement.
{"formula": "MnGa2Se2S2", "space_group": "P1", "property": "band gap and magnetic moments under pressure", "method": {"name": "r²SCAN, from cells of slightly less and more volume with the shape and atoms relaxed, at 0 K", "program": "dft", "known_error": "In our tests of r²SCAN on nine mostly stiff crystals without moments, the gap's dE/d ln V was on average 1.0 eV from the measured one and its dE/dP 7 meV per GPa, though a soft crystal's error per GPa can be many times that, and those tests say nothing of a magnet's slopes."}, "notes": ["The remaining notes are on the crystal's structure and ground state.", "r²SCAN can choose the wrong magnetic order, or give one to a crystal that really has none."], "caution": "Some of these results are doubtful; see the notes after them.", "structure": {"cell": {"a": 5.564, "b": 5.599, "c": 6.543, "alpha": 114.47, "beta": 114.74, "gamma": 90.1}, "sites": [["Mn", "1a", 0, 0, 0], ["Ga", "1a", 0.259, 0.7622, 0.4985], ["Ga", "1a", 0.4981, 0.5199, 0.9971], ["Se", "1a", 0.1149, 0.1455, 0.726], ["Se", "1a", 0.8683, 0.4003, 0.2699], ["S", "1a", 0.387, 0.8766, 0.2546], ["S", "1a", 0.6096, 0.6309, 0.7425]], "relaxed_in": "r²SCAN", "starting_structure": "a calculated one from the Open Quantum Materials Database"}, "values": {"gap_slope_with_pressure_meV_per_GPa": null, "gap_slope_with_log_volume_eV": null, "least_direct_gap_slope_with_log_volume_eV": -2.18, "log_moment_slope_with_log_volume": 0.05, "hydrostatic_bulk_modulus_GPa": 41.2}, "ground_state": {"method": "r²SCAN", "program": "dft", "energy_above_hull_meV_per_atom": 5, "band_gap_eV": 2.27, "magnetic_order": "antiferromagnetic"}, "notes_on_the_results": {"notes": ["With 2% less and more volume (steps of 0.02 in ln V), and the shape and atoms relaxed, in the same magnetic order, the pressure changes by +0.86 and −0.79 GPa, which is a bulk modulus of 41.2 GPa. Each 1% of volume changes a by 0.38%, b by 0.39% and c by 0.25%, and the angles too.", "The r²SCAN gap changes by +3 meV when squeezed and by −40 meV when stretched. Those make no single slope, as the bottom of the conduction bands moves to another k-point when squeezed. The squeezed side alone gives a dE/d ln V of −0.16 eV and the stretched side −1.98, and neither counts as a result.", "The least direct gap changes by +40 meV when squeezed and by −47 meV when stretched, so its dE/d ln V is −2.18 eV and its dE/dP is 53.0 meV per GPa.", "The integral of the spin density's size, which is 0.71 μB per atom, changes by −0.11% when squeezed and by +0.10% when stretched, so d ln m/d ln V is 0.05.", "The remaining notes are on the crystal's structure and ground state.", "Without a U, the gap in r²SCAN of a compound with moments on an open d shell can be several times too narrow."]}, "run_times": {"this_property": ["r²SCAN relaxation in a fixed cell, 9 runs (14 atoms, 126 k-points, spin-polarised): from 38 s (1 step) to 88 s (5 steps) on 16 vCPUs (AMD EPYC), summing to 11 min.", "r²SCAN single point with band energies, 3 runs (14 atoms, 126 k-points, spin-polarised): from 38 s (bands at 59 k-points) to 41 s (bands at 62 k-points) on 16 vCPUs (AMD EPYC), summing to 2.0 min.", "Together these used 3.4 vCPU-hours."]}}